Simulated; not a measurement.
{"formula": "LiTaO3", "space_group": "R3c", "property": "point defect", "of": {"defect": "interstitial Li"}, "method": {"name": "DD-RSH-CAM supercell at one k-point, with the atoms relaxed from where r²SCAN left them after a search in PBEsol, and corrected for its size, with r²SCAN's changes of energy in a larger supercell of 190 atoms", "program": "VASP 6.6.1, with our DFT code for the band gap and the permittivities, and pydefect 0.10.1 for the correction", "known_error": "This sort of defect wasn't checked systematically, but donors' levels deeper than 0.1 eV were 0.4 eV from measured ones on average, and anion vacancies' 0.2 eV; those tests had no larger supercell and no relaxation in the hybrid."}, "notes": ["Charges from +1 to −1 were calculated, in a supercell of 80 atoms whose images lie 10.3 Å apart. There, at one mean-value k-point, away from Γ, VASP relaxed ten defect structures with PBEsol, and then, with r²SCAN, the best at each charge that the defect held. A relaxation stops, often at its first step in the second functional, once it is predicted to gain under 4 meV more in the first or 8 meV in the second, and that gain is counted. One that runs out of steps may have up to 50 meV left. The size correction (after Kumagai and Oba) uses a static permittivity of 33 to 39 by axis.", "Only its likeliest places were calculated, so a lower one may have been missed.", "The remaining notes are on the crystal's structure and ground state.", "In a wide-gap oxide of Ti, V, Nb, Ta, Mo or W, the gap in r²SCAN is typically 0 to 15% below the measured edge of absorption, by our tests.", "With spin–orbit coupling a gap in r²SCAN is usually too narrow, so it needn't be nearer the real one than the gap without."], "caution": "Some of these results are doubtful; see the notes after them.", "structure": {"cell": {"a": 5.136, "c": 13.8}, "sites": [["Li", "6a", 0, 0, 0], ["Ta", "6a", 0, 0, 0.2168], ["O", "18b", 0.0471, 0.3437, 0.2856]], "relaxed_in": "r²SCAN", "starting_structure": "a measured one from the Crystallography Open Database"}, "values": {"stable_charges": null, "transition_levels": null}, "ground_state": {"method": "r²SCAN", "program": "our DFT code", "energy_above_hull_meV_per_atom": 0, "magnetic_order": "none"}, "notes_on_the_results": {"notes": ["VASP then relaxed the perfect cell and two of the defect's structures in DD-RSH-CAM, on the same lattice. The perfect cell's atoms moved by up to 0.04 Å, which gained 0.32 eV, and the defect's structures were given the same moves beforehand. The valence-band top is the perfect cell's highest level, moved by r²SCAN's step from its k-point to the true top. The gap of 6.68 eV is DD-RSH-CAM's by our DFT code on r²SCAN's structure, plus the 0.10 eV by which relaxing widened it at the cell's k-point. These values leave out spin–orbit coupling, which narrows the ground state's gap by 0.13 eV. DD-RSH-CAM's share of exact exchange falls from 100% at short range to 22% at long range, which is the inverse of the crystal's electronic permittivity, and is half way between at 0.3 Å. Where a band edge is made of d levels whose shell isn't full, DD-RSH-CAM's gap can be far too wide: by 1 to 3 eV in the monoxides from MnO to NiO (Liu et al., 2020, J. Phys.: Condens. Matter 32, 015502). In our tests it is 0.7 eV too wide in TiO₂, whose shell is empty, and in LiCoO₂, whose cobalt has no moment, it is 6.5 eV where HSE06 gives 4.2.", "With r²SCAN, VASP also relaxed the states that are stable or nearly so in a larger supercell, of 190 atoms whose images lie 13.7 Å apart, and corrected them likewise. That changed their energies by +0.04 eV at +1 and −0.06 eV at 0. DD-RSH-CAM wasn't run in that cell, and its energies at those charges are given the same changes.", "Its levels in DD-RSH-CAM aren't settled, since at a charge of 0 a carrier has a wide orbital, which in so small a cell gains up to 0.4 eV too much by exchange with itself.", "Counting from the valence-band top, the study from r²SCAN's energies, in HSE06's gap of 5.4 eV, has (+1/0) at 4.99 eV. That puts (+1/0) 0.39 eV below HSE06's conduction-band bottom. That study's energy at a charge of 0 isn't plain r²SCAN's, whose self-interaction tends to spread a carrier. The trapped electron's energy is taken from its orbital, as calculated in the same structure without that carrier. Not all of that study's levels are settled.", "These further numbers aren't settled. By DD-RSH-CAM's own states, at +1 and 0, (+1/0) lies 0.95 eV below the conduction-band bottom. The energy of so spread an electron depends on the cell. At its one k-point, the perfect crystal's lowest empty level lies 0.00 eV above the conduction-band bottom, and the electron gains up to 0.41 eV by exchange with itself.", "The remaining notes are on the crystal's structure and ground state.", "Learned potentials relaxed some other structures of this formula and put them higher, and DFT didn't calculate them, so one may still be lower."]}, "run_times": {"this_property": ["Our DFT code, r²SCAN DFPT permittivity and Born charges with their ground state (10 atoms, 108 k-points, 108-point k-mesh for the density and further k-points of its own for the field's response): 15 s on 4 vCPUs (AMD EPYC 7R43).", "Our DFT code, RPA@r²SCAN dielectric matrix at one q-point with its ground state (10 atoms, 4 k-points, 943 empty bands, 150 eV screening cutoff): 4 s on 16 vCPUs (AMD EPYC).", "Our DFT code, DD-RSH-CAM single point (10 atoms, 4×4×4 k-mesh): 23 s on 16 vCPUs (Intel Xeon).", "Our DFT code, DD-RSH-CAM's screened stand-in single point with band energies (10 atoms, 4×4×4 k-mesh, bands at 3 k-points): 14 s on 16 vCPUs (AMD EPYC).", "Our DFT code, r²SCAN single point (10 atoms, 108 k-points): 4 s on 4 vCPUs (Intel Xeon 6975P-C).", "Our DFT code, HSE06 single point with band energies (10 atoms, 4×4×4 k-mesh, bands at 3 k-points): 14 s on 16 vCPUs (Intel Xeon).", "Our DFT code, r²SCAN single point with band energies (10 atoms, 6×6×6 k-mesh, bands at 4 k-points): 6 s on 4 vCPUs (AMD EPYC 9R45).", "Our DFT code, r²SCAN DFPT Γ-point phonons, permittivity and Born charges with their ground state (10 atoms, 108 k-points, 108-point k-mesh for the density and further k-points of its own for the field's response): 42 s on 4 vCPUs (Intel Xeon Platinum 8259CL).", "pydefect, finite-size charge corrections, 19 runs: 2 to 8 s each on 4 vCPUs, summing to 44 s.", "Its runs, timed or not, include those on the perfect crystal, and the semilocal search for the defect's structures."]}}